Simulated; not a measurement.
{"capacitor": "A film of wurtzite AlN (0001), 8 cation planes thick, at the polar bulk's lattice, between Al(001) electrodes", "model": "It's a periodic stack at 0 K, which starts as one domain with abrupt, coherent interfaces, though the search may move their outermost anions. One slab of the electrode joins the film's top to the next image's bottom, which shorts the capacitor. The cell's area is 58.3 Å², each plane has 7 of the film's cations, and the electrodes are strained onto it. Unless a change is named, the film starts stoichiometric, in whole bilayers. Polarisation is counted from the flat, layered form's, so it points to the metal-polar face.", "method": "Plane-wave PAW DFT in VASP 6.6.1 at 520 eV, with 3 irreducible k-points, Gaussian smearing of 0.15 eV and no spin. For each face the learned potential PET-MAD proposed structures, from a basin-hopping search of the registry and the outermost atoms' places, at one orientation of the electrode. Where it found several low ones, they were ranked by three DFT steps each, in a film of 6 cation planes whose middle was held as in the bulk. The whole stack's atoms and its third cell vector were then relaxed in r²SCAN+rVV10, with PET-MAD proposing the steps. Every other method is a single point on that structure. A barrier is the distance from the Fermi level to the film's band edge, extrapolated to its outermost cations along the straight line of the electrostatic potential at its middle's atoms, whose slope is the field. In a polar (001) fluorite that line is fitted with a tail from each face, which falls to 31% a plane, so its field is the one that the middle would have without the faces' distortions. r²SCAN+rVV10's edges are those of a crystal that repeats the film's middle, on a Γ-centred mesh and without spin–orbit coupling. Each other method's edges are those, moved by its difference from r²SCAN+rVV10 in the bulk. r²SCAN+rVV10, PBEsol, LDA and RPBE, whose gaps are too small, are each self-consistent in the whole stack, as is TASK, whose gap is wider. The values with HSE06's edges keep r²SCAN+rVV10's potential and Fermi level in the stack. The polarisation is the Berry phase of the crystal that repeats the middle, and the displacement field adds the electrons' response to the film's field, by PBEsol's optical permittivity. A layer's offset is null where it lacks a fifth or more of the bulk's anions. A contact is a pair within 1.2 times the sum of its covalent radii, and isn't a bond where anions lie between two metals.", "known_errors": "These ideal interfaces miss our marks against measured ones, which are rough, oxidised and full of defects. Our 52 barriers with HSE06's edges are a mean of 0.6 eV (28%) off, counting three that we couldn't calculate as wholly wrong, and their changes between electrodes 0.47 eV (94%), with 71% of signs right. In GaN the Fermi level always came out too near the valence band, by up to 1.2 eV. In our own tests, HSE06 in the whole stack differed from its edges alone by a mean of 0.15 eV, and by up to 0.7 (25%). An electrode twice as thick moved two stacks' barriers by up to 0.07 eV (3%), and Quantum ESPRESSO matched VASP's PBEsol barriers to a mean of 0.01 eV (under 1%). The barriers' changes on switching also miss our mark. Eight are a mean of 0.7 eV (130%) from measured ones, which is worse than guessing no change. SrRuO₃'s screening length on BaTiO₃ is 2.1 and 3.4 times two measured ones. An electrode twice as thick moved two stacks' changes by 0.05 eV (14 and 10%). Faces of nearly the same energy can have very different barriers, and the search can miss a lower one. Between HfO₂, Hf₀.₅Zr₀.₅O₂ and ZrO₂ on one electrode, beyond the usual shift between those films, 30% of the barriers differed by over 0.25 eV (14% of their mean), and the worst by 2.5 eV, which can reverse the change on switching. So such a difference may come from the face that was found, and not from the film or electrode.", "numerical_checks": "The relaxation took 6 DFT points, and left a largest force of 0.026 eV/Å. A single point with spin ended with no moment over 0.05 µB. A finer k-mesh moves PBEsol's barriers by up to 0.032 eV (0.8% of its gap), and the voltage across the film from 0.018 to 0.022 V.", "the_film's_bulk": {"lattice": "stress-free", "atoms_in_its_cell": 4, "that_cell's_r²SCAN+rVV10_edges_A": [3.101, 3.101, 4.968], "angles_deg": [90.0, 90.0, 120.0], "gaps_eV": {"r²SCAN+rVV10": 4.93, "PBEsol": 4.22, "LDA": 4.32, "RPBE": 4.34, "TASK": 6.01, "HSE06": 5.67}, "the_polar_phase's_r²SCAN+rVV10_polarisation_across_the_film_uC_per_cm2": 135.2, "its_PBEsol_optical_permittivity": 4.7}, "the_electrodes": {"crystal": "fcc Al", "face": "Al(001)", "r²SCAN+rVV10_bulk_a_b_c_A": [3.984, 3.984, 3.984], "principal_strains_to_fit_the_film_percent": [-3.7, -4.7], "atomic_planes": 5, "atoms_in_its_first_plane": {"Al": 8}}, "on_switching": {"about": "The downward state is the upward one inverted. Each polarity has its own lowest interfaces, so these include any change in their bonding or registry, which a real electrode may not follow. The effective screening length is ε₀ times the barrier's change over the displacement field's, and is negative where that bonding outweighs the imperfect screening.", "either_electrode": {"electron_barrier_with_the_polarisation_pointing_away_less_towards_it_eV": {"r²SCAN+rVV10": -0.04, "PBEsol": -0.02, "LDA": 0.0, "RPBE": -0.03, "TASK": -0.1, "the_methods_agree_in_sign": "too close to tell", "PBEsol_on_a_finer_k-mesh": -0.02}, "r²SCAN+rVV10_effective_screening_length_A": -0.001}}, "polarised_upwards": {"outcome": "It stays polar, with 100% of the bulk's polarisation across its middle.", "between_the_outermost_cation_planes_A": 17.42, "barriers_at_the_bottom_and_top_eV": {"HSE06's edges on r²SCAN+rVV10's line-up": {"for_electrons": [2.36, 2.4], "for_holes": [3.31, 3.27]}, "r²SCAN+rVV10": {"for_electrons": [2.27, 2.31], "for_holes": [2.66, 2.62]}, "PBEsol": {"for_electrons": [1.83, 1.85], "for_holes": [2.39, 2.38]}, "LDA": {"for_electrons": [1.91, 1.92], "for_holes": [2.41, 2.41]}, "RPBE": {"for_electrons": [1.93, 1.96], "for_holes": [2.41, 2.38]}, "TASK": {"for_electrons": [3.04, 3.14], "for_holes": [2.97, 2.87]}, "PBEsol_on_a_finer_k-mesh": {"for_electrons": [1.86, 1.88], "for_holes": [2.37, 2.34]}}, "upward_field_in_the_film_MV_per_cm": {"r²SCAN+rVV10": 0.2, "PBEsol": 0.1, "LDA": 0.0, "RPBE": 0.2, "TASK": 0.6}, "r²SCAN+rVV10_in_the_middle": {"upward_polarisation_of_its_structure_at_no_field_uC_per_cm2": 135.4, "upward_displacement_field_uC_per_cm2": 135.5, "strain_across_the_film_percent": 0.0}, "r²SCAN+rVV10_cation_planes_from_the_bottom": {"height_A": [0.0, 2.49, 4.97, 7.46, 9.94, 12.43, 14.91, 17.42], "cations'_offset_above_their_layer's_anions_A": [0.58, 0.59, 0.59, 0.59, 0.59, 0.59, 0.59, 0.62], "that_offset_in_the_bulk_A": [0.59, 0.59, 0.59, 0.59, 0.59, 0.59, 0.59, 0.59], "states_at_the_Fermi_level_per_eV_and_cation": [0.0024, 0.00025, 2.9e-05, 7.5e-06, 1.8e-05, 0.00033, 0.0018, 0.019], "cations'_mean_Bader_charge_e": [2.39, 2.4, 2.4, 2.4, 2.4, 2.4, 2.39, 2.17]}, "r²SCAN+rVV10_interfaces": {"bottom": {"outermost_cations_to_the_electrode's_first_plane_A": 2.64, "that_plane's_buckling_A": 1.22, "outermost_non-metals'_heights_beyond_those_cations_A": {"N": [0.56, 0.57, 0.57, 0.58, 0.58, 0.59, 0.6]}, "contacts_from_the_film_to_the_electrode": [{"pair": "N–Al", "per_nm2": 12.0, "shortest_and_mean_A": [1.92, 1.94]}], "Bader_charge_of_the_electrode's_nearer_half_e_per_nm2": 7.02, "outermost_non-metals'_mean_Bader_charges_e": {"N": -2.41}, "search": "PET-MAD relaxed 192 structures, and DFT tried 2. In J/m² over the chosen one they had 0.00, 0.12 in r²SCAN+rVV10, roughly, and 0.00, 0.08 on PET-MAD."}, "top": {"outermost_cations_to_the_electrode's_first_plane_A": 2.55, "that_plane's_buckling_A": 0.12, "outermost_non-metals'_heights_beyond_those_cations_A": {"N": [-0.63, -0.63, -0.63, -0.62, -0.62, -0.6, -0.6]}, "contacts_from_the_film_to_the_electrode": [{"pair": "Al–Al", "per_nm2": 12.0, "shortest_and_mean_A": [2.7, 2.74]}], "Bader_charge_of_the_electrode's_nearer_half_e_per_nm2": -4.1, "outermost_non-metals'_mean_Bader_charges_e": {"N": -2.4}, "search": "Of 192 structures relaxed on PET-MAD, no other was distinct and low enough to try in DFT."}}, "r²SCAN+rVV10_structure": {"formula": "N56Al96", "cell_A": [[0.0, 5.371, 0.0], [-10.852, 2.685, 0.0], [-0.147, 1.88, 31.324]], "only_these_atoms_are_printed": "those from 0.7 Å inside the outermost cations' planes to 3.7 Å outside", "atoms_x_y_z_A": "Al -1.67 2.70 -3.67; Al -4.71 6.41 -2.52; Al -6.29 3.66 -2.52; Al -9.42 3.70 -2.50; Al -7.63 6.37 -2.49; Al -10.52 6.51 -2.49; Al -1.60 0.47 -2.48; Al -3.57 3.85 -2.45; N -1.60 0.93 -0.60; N -0.01 3.66 -0.59; N -9.35 3.67 -0.58; N -7.79 6.35 -0.58; N -6.27 3.67 -0.57; N -4.70 6.36 -0.57; N -3.19 3.67 -0.56; Al -1.60 2.76 -0.09; Al -7.80 2.77 0.01; Al -9.33 5.45 0.01; Al -6.24 5.45 0.01; Al -0.04 0.08 0.01; Al -4.72 2.77 0.02; Al -3.16 5.45 0.02; N -6.25 5.45 16.79; N -9.35 5.45 16.80; N -0.06 0.08 16.80; N -3.16 5.45 16.80; N -7.81 2.76 16.81; N -4.70 2.77 16.82; N -1.60 2.77 16.82; Al -7.80 6.34 17.41; Al -4.70 6.33 17.41; Al -9.36 3.66 17.42; Al -1.60 0.97 17.42; Al -0.05 3.66 17.43; Al -6.26 3.67 17.44; Al -3.15 3.67 17.45; Al -7.37 4.31 19.92; Al -4.64 4.27 19.93; Al -1.94 4.29 19.94; Al -10.09 4.29 19.96; Al -10.07 6.97 19.97; Al -7.32 6.98 19.99; Al -1.93 1.59 20.03; Al -4.61 1.57 20.04"}}, "notes_on_the_results": {"doubts": ["In this stack, the bottom electrode's planes 1 and 2, counted from the film, rearranged, with atoms up to 0.8 Å (rms) from its crystal's sites."]}, "run_times": ["r²SCAN+rVV10 relaxation of the film's bulk crystal in VASP (4 atoms): 126 s on 32 vCPUs (AMD EPYC).", "r²SCAN+rVV10, PBEsol, LDA, RPBE, TASK band edges of the film's bulk crystal in VASP (4 atoms): 22 s on 32 vCPUs (AMD EPYC).", "HSE06 band edges of the film's bulk crystal in VASP (4 atoms): 49 s on 32 vCPUs (AMD EPYC).", "r²SCAN+rVV10 Berry phases and PBEsol optical permittivity of the film's bulk crystal in VASP (4 atoms): 206 s on 32 vCPUs (Intel Xeon).", "r²SCAN+rVV10 relaxation of an electrode's bulk crystal in VASP (4 atoms): 194 s on 16 vCPUs (AMD EPYC).", "search for an interface's structure with the learned potential PET-MAD, 2 runs (96 atoms): 483 to 707 s each on 32 vCPUs (AMD EPYC).", "first relaxation of a capacitor with the learned potential PET-MAD, 3 runs (124 to 152 atoms): 18 to 23 s each on 8 vCPUs (AMD EPYC, Intel Xeon).", "r²SCAN+rVV10 relaxation of a capacitor in VASP, with steps from PET-MAD, 3 runs (124 to 152 atoms): 697 to 1,938 s each on 32 vCPUs (AMD EPYC, Intel Xeon).", "r²SCAN+rVV10 single point of a capacitor in VASP, with Bader charges by critic2 (152 atoms): 838 s on 32 vCPUs (AMD EPYC).", "PBEsol, LDA, RPBE single points of a capacitor in VASP (152 atoms): 748 s on 32 vCPUs (AMD EPYC).", "PBEsol single point of a capacitor in VASP (152 atoms): 354 s on 32 vCPUs (Intel Xeon).", "r²SCAN+rVV10 single point of a capacitor with spin in VASP (152 atoms): 1,067 s on 32 vCPUs (AMD EPYC).", "TASK single point of a capacitor in VASP (152 atoms): 728 s on 32 vCPUs (AMD EPYC).", "r²SCAN+rVV10 band edges and Berry phase of a crystal that repeats the film's middle in VASP (4 atoms): 52 s on 32 vCPUs (AMD EPYC)."]}